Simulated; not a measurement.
{"material": "amorphous SiO₂/largely crystalline HfO₂ with an oxide layer of 50% Lu and 50% Tl", "family": "dipole layers between amorphous silica and largely crystalline hafnia", "design": {"dopant": "Tl", "codopant": "Lu", "share": 50}, "added_cations_1e14_per_cm2": {"Lu": 3.63, "Tl": 3.63}, "method": "Learned potentials made this structure. NEP89 quenched the two films, and PET-MAD relaxed them, and then, with every mass set to 25 u, melted the middle of the stack at 5000 K, held it at 3200 K for 4.5 ps, cooled it to 1400 K in 9 ps and then to 100 K, and relaxed it. r²SCAN at 500 eV (PAW, Γ point, dipole correction) then relaxed it for up to 12 steps, towards 0.12 eV/Å. Atoms tagged 0 stayed where the potentials put them, and those tagged 2 moved as one body. The undoped stacks' and crystalline oxides' values were calculated beforehand in the DFT code, with the same PAW files. A threshold shift is the vacuum step of a blank, which is the same stack with a layer of HfO₂, less this stack's.", "check_against_measurements": "This method missed its check: for six elements, differences between mean shifts were 0.32 V off, where 0.25 was allowed and predicting no change gives 0.44. That supports a large change's direction, and not its size. The other quantities are unchecked. No measured shift was compared for Lu. No measured shift was compared for Tl.", "limits": "There is no silicon channel, gate metal or fixed charge, and the layer was put at the interface by hand. The potentials have no explicit long-range electrostatics. PET-MAD's energies favour large dipoles more than r²SCAN's do, so it probably exaggerates differences between layers. The slab's free faces can set its gap. The melt's height is fixed by an assumed volume for each oxide, which the added thickness mostly repeats.", "note": "This is one small glass. Its step scatters from glass to glass by 0.6 to 1.2 V, depending on the layer, so only the mean of many is a prediction. A state's shares are as the DFT code divides it among the atoms, and another division would give other shares.", "zero_of_the_shifts": "The blank only adds HfO₂ to HfO₂, which should shift nothing, yet its vacuum step lies 0.26 ± 0.05 V from that of the stack with no layer, for an unknown cause. So the zero of these shifts is unsure by about that much, and those from the blank were mostly more negative than the measured ones.", "threshold_shift_of_all_cells_V": {"mean": -0.734, "standard_error": 0.084, "cells": 125, "mean_from_the_stack_with_no_layer": -0.454}, "r2SCAN": {"vacuum_step_hafnia_less_silica_eV": -1.356, "slab_gap_eV": 3.494, "highest_filled_state_shares": {"O": 0.51, "Si": 0.01, "Hf": 0.02, "Tl": 0.43, "Lu": 0.02}, "lowest_empty_state_shares": {"O": 0.41, "Si": 0.0, "Hf": 0.58, "Tl": 0.01, "Lu": 0.0}, "threshold_shift_V": -0.324, "largest_force_left_eV_per_angstrom": 0.078, "dopants": {"Lu": {"effective_coordination_number": 5.31, "oxygen_bond_angstrom": 2.177, "share_of_its_oxygens_on_Si": 0.33, "share_of_its_oxygens_on_Hf": 0.67}, "Tl": {"effective_coordination_number": 3.47, "oxygen_bond_angstrom": 2.643, "share_of_its_oxygens_on_Si": 0.61, "share_of_its_oxygens_on_Hf": 0.61}}, "Si_O_Si_bridges": 43, "oxygens_on_one_Si": 10, "O_O_bonds": 0}, "structure_from_the_learned_potentials": {"cell_angstrom": [10.5, 10.5, 29.0], "elements": "O O Si O O Si O Si Si O O O Si O O O O O O O O O O Si O O O O O Si Si O Si Si O O O O Si O O O O Si Si O Si Si Si O O Si Si O Si O O O Si O O O Si O Si O O Si O O O Si O O Hf O O O Hf O Hf O O O O O O Hf O O Hf O O O O O Hf O Hf O Hf O Hf O Hf Hf O Hf Hf Hf O Hf O O Hf O O Hf O Hf O Hf O O O O O O O O Hf Hf O Hf O O O O Hf O Hf O O O O Tl Tl O O Tl O Tl Lu O Lu O Lu O Lu O", "tags": "1011100100000111101111000110011001011110001000101000001011010010000110101212212112111221121111211222112222122221212121221122122111121112222112121111111111111111", "positions_angstrom": [[6.949, 8.168, 11.415], [4.267, 9.809, 8.693], [2.996, 0.165, 14.8], [7.366, 2.169, 14.712], [6.918, 7.671, 16.515], [1.011, 0.326, 6.645], [6.202, 9.382, 6.772], [9.172, 0.988, 11.508], [4.406, 6.244, 7.114], [1.91, 1.123, 5.544], [3.037, 5.492, 7.505], [6.726, 3.792, 5.085], [10.164, 8.204, 6.533], [0.947, 6.334, 10.027], [6.404, 9.659, 13.577], [3.498, 9.211, 15.369], [9.62, 4.066, 10.463], [7.624, 4.59, 7.503], [2.522, 10.321, 10.584], [7.991, 2.175, 11.43], [4.249, 1.211, 14.835], [2.582, 10.381, 13.221], [8.337, 10.475, 7.763], [10.288, 6.881, 9.074], [7.386, 8.302, 8.811], [1.505, 3.634, 9.128], [9.269, 0.823, 13.12], [5.408, 3.419, 7.366], [9.9, 5.67, 8.068], [2.931, 9.473, 11.942], [5.864, 8.521, 12.592], [10.489, 1.35, 7.351], [3.357, 1.663, 6.071], [0.597, 3.264, 10.457], [8.288, 2.269, 6.431], [0.046, 1.715, 10.859], [1.6, 3.716, 11.657], [3.236, 5.807, 10.872], [8.078, 8.55, 10.322], [9.252, 4.658, 5.581], [2.946, 2.609, 7.352], [0.332, 9.541, 5.92], [4.505, 9.093, 11.837], [2.288, 4.052, 7.68], [7.985, 3.82, 6.112], [8.599, 2.178, 9.067], [8.233, 3.23, 10.21], [4.647, 9.438, 7.152], [2.73, 9.65, 9.124], [0.233, 6.815, 5.898], [1.908, 10.267, 7.87], [6.268, 4.406, 8.356], [8.918, 1.454, 7.669], [4.84, 5.424, 5.748], [2.852, 4.697, 12.047], [10.433, 8.205, 8.147], [2.101, 8.065, 11.841], [6.808, 3.963, 9.837], [7.622, 9.087, 7.426], [9.23, 7.407, 10.235], [4.16, 0.255, 6.298], [5.475, 5.844, 8.323], [8.9, 1.577, 14.548], [4.175, 7.852, 6.904], [10.364, 5.351, 6.536], [8.543, 8.26, 6.373], [1.026, 4.237, 6.679], [2.274, 7.066, 10.556], [2.617, 8.037, 9.304], [4.233, 2.712, 5.154], [8.725, 10.063, 10.759], [5.255, 3.833, 5.77], [4.738, 8.793, 17.767], [6.799, 0.743, 23.855], [6.48, 2.623, 19.686], [6.802, 4.242, 23.865], [1.548, 0.741, 23.856], [9.447, 9.632, 18.411], [2.844, 9.483, 23.487], [1.746, 0.753, 15.625], [6.501, 7.382, 18.404], [9.57, 2.49, 22.096], [5.234, 0.976, 20.215], [9.231, 0.52, 15.758], [8.096, 1.148, 19.796], [9.241, 7.742, 23.908], [6.848, 5.989, 21.903], [3.494, 4.446, 17.155], [4.944, 4.067, 15.735], [6.844, 9.492, 21.898], [3.699, 6.089, 19.944], [9.466, 2.327, 17.722], [7.89, 7.511, 20.049], [7.909, 5.841, 18.239], [6.848, 2.499, 21.901], [1.274, 8.994, 17.507], [8.764, 5.631, 19.998], [1.596, 5.987, 21.903], [2.846, 2.486, 23.489], [6.8, 7.744, 23.857], [8.513, 9.419, 20.113], [10.437, 4.367, 20.25], [8.096, 9.489, 23.482], [4.316, 9.485, 22.096], [0.182, 0.74, 22.382], [8.097, 2.488, 23.486], [4.02, 2.482, 17.845], [8.097, 5.989, 23.489], [2.845, 5.984, 23.491], [0.181, 7.739, 22.383], [3.99, 7.736, 23.914], [5.728, 2.111, 15.924], [3.994, 4.235, 23.915], [10.009, 2.75, 14.874], [5.43, 7.737, 22.386], [5.239, 4.134, 20.297], [4.319, 5.987, 22.103], [9.839, 2.43, 19.65], [1.548, 7.736, 23.859], [0.185, 4.24, 22.386], [8.093, 3.774, 19.967], [0.629, 2.151, 16.489], [9.241, 0.737, 23.907], [9.568, 9.491, 22.09], [2.401, 5.578, 13.336], [3.989, 0.731, 23.909], [1.599, 2.496, 21.902], [2.869, 0.13, 19.503], [1.267, 2.199, 18.639], [0.083, 0.558, 20.32], [4.647, 9.57, 19.574], [5.435, 4.239, 22.39], [4.229, 4.053, 12.581], [3.009, 2.251, 19.485], [4.73, 6.062, 18.231], [4.321, 2.489, 22.102], [1.594, 9.487, 21.9], [9.244, 4.238, 23.909], [5.43, 0.737, 22.384], [10.424, 7.972, 20.301], [1.103, 9.357, 19.407], [1.552, 4.239, 23.864], [2.702, 7.773, 19.415], [9.569, 5.989, 22.099], [6.289, 0.266, 16.433], [5.226, 1.7, 12.206], [0.482, 5.298, 14.661], [1.782, 3.75, 16.365], [6.69, 2.495, 17.714], [7.756, 5.269, 15.899], [5.178, 7.679, 20.292], [9.92, 8.645, 15.928], [5.707, 9.052, 15.472], [6.753, 9.476, 18.999], [2.972, 7.933, 17.059], [5.444, 7.27, 13.577], [8.022, 0.616, 17.588], [3.161, 6.11, 15.994], [4.341, 5.566, 14.218], [2.8, 4.464, 19.169]]}, "structure_after_r2SCAN": {"cell_angstrom": [10.5, 10.5, 29.0], "elements": "O O Si O O Si O Si Si O O O Si O O O O O O O O O O Si O O O O O Si Si O Si Si O O O O Si O O O O Si Si O Si Si Si O O Si Si O Si O O O Si O O O Si O Si O O Si O O O Si O O Hf O O O Hf O Hf O O O O O O Hf O O Hf O O O O O Hf O Hf O Hf O Hf O Hf Hf O Hf Hf Hf O Hf O O Hf O O Hf O Hf O Hf O O O O O O O O Hf Hf O Hf O O O O Hf O Hf O O O O Tl Tl O O Tl O Tl Lu O Lu O Lu O Lu O", "tags": "1011100100000111101111000110011001011110001000101000001011010010000110101212212112111221121111211222112222122221212121221122122111121112222112121111111111111111", "positions_angstrom": [[7.017, 8.086, 11.367], [4.267, 9.809, 8.693], [3.292, -0.064, 14.799], [7.657, 2.053, 14.639], [7.364, 7.404, 16.35], [1.011, 0.326, 6.645], [6.202, 9.382, 6.772], [9.248, 0.958, 11.432], [4.406, 6.244, 7.114], [1.91, 1.123, 5.544], [3.037, 5.492, 7.505], [6.726, 3.792, 5.085], [10.164, 8.204, 6.533], [0.953, 6.301, 9.996], [6.412, 9.598, 13.454], [3.839, 8.993, 15.332], [9.639, 4.056, 10.457], [7.624, 4.59, 7.503], [2.561, 10.253, 10.609], [8.058, 2.145, 11.431], [4.483, 1.039, 14.818], [2.78, 10.207, 13.241], [8.337, 10.475, 7.763], [10.288, 6.881, 9.074], [7.386, 8.302, 8.811], [1.521, 3.643, 9.114], [9.454, 0.723, 13.013], [5.408, 3.419, 7.366], [9.9, 5.67, 8.068], [3.001, 9.337, 11.914], [5.917, 8.403, 12.516], [10.489, 1.35, 7.351], [3.357, 1.663, 6.071], [0.619, 3.261, 10.435], [8.288, 2.269, 6.431], [0.095, 1.696, 10.762], [1.623, 3.703, 11.634], [3.264, 5.75, 10.782], [8.113, 8.54, 10.292], [9.252, 4.658, 5.581], [2.946, 2.609, 7.352], [0.332, 9.541, 5.92], [4.54, 8.86, 11.732], [2.288, 4.052, 7.68], [7.985, 3.82, 6.112], [8.599, 2.178, 9.067], [8.25, 3.223, 10.218], [4.647, 9.438, 7.152], [2.73, 9.627, 9.121], [0.233, 6.815, 5.898], [1.908, 10.267, 7.87], [6.268, 4.406, 8.356], [8.918, 1.454, 7.669], [4.84, 5.424, 5.748], [2.935, 4.625, 11.96], [10.433, 8.205, 8.147], [2.098, 7.979, 11.813], [6.824, 3.955, 9.834], [7.622, 9.087, 7.426], [9.256, 7.395, 10.233], [4.16, 0.255, 6.298], [5.475, 5.844, 8.323], [9.18, 1.476, 14.454], [4.175, 7.852, 6.904], [10.364, 5.351, 6.536], [8.543, 8.26, 6.373], [1.026, 4.237, 6.679], [2.292, 7.009, 10.51], [2.618, 8.011, 9.272], [4.233, 2.712, 5.154], [8.753, 10.052, 10.684], [5.255, 3.833, 5.77], [5.216, 8.497, 17.622], [7.3, 0.444, 23.7], [6.982, 2.353, 19.573], [7.303, 3.944, 23.71], [2.049, 0.442, 23.701], [9.921, 9.396, 18.266], [3.344, 9.184, 23.332], [2.005, 0.444, 15.633], [6.983, 7.081, 18.235], [10.07, 2.192, 21.941], [5.697, 0.693, 20.057], [9.544, 0.38, 15.615], [8.564, 0.866, 19.676], [9.741, 7.444, 23.753], [7.348, 5.69, 21.748], [3.918, 4.185, 17.014], [5.324, 3.839, 15.562], [7.345, 9.194, 21.743], [4.187, 5.768, 19.814], [9.865, 2.097, 17.618], [8.388, 7.222, 19.871], [8.336, 5.507, 18.087], [7.349, 2.2, 21.746], [1.686, 8.59, 17.364], [9.272, 5.364, 19.819], [2.097, 5.688, 21.748], [3.347, 2.188, 23.334], [7.301, 7.445, 23.702], [9.0, 9.139, 19.957], [10.944, 4.075, 20.093], [8.596, 9.19, 23.327], [4.817, 9.186, 21.941], [0.683, 0.442, 22.227], [8.597, 2.19, 23.331], [4.451, 2.185, 17.625], [8.597, 5.691, 23.334], [3.345, 5.686, 23.336], [0.682, 7.441, 22.228], [4.49, 7.438, 23.759], [6.036, 1.86, 15.887], [4.495, 3.936, 23.76], [10.334, 2.607, 14.754], [5.931, 7.438, 22.231], [5.727, 3.872, 20.151], [4.819, 5.688, 21.948], [10.315, 2.144, 19.527], [2.048, 7.438, 23.704], [0.686, 3.941, 22.231], [8.586, 3.508, 19.862], [0.959, 1.968, 16.351], [9.741, 0.438, 23.752], [10.068, 9.192, 21.935], [2.619, 5.495, 13.292], [4.489, 0.433, 23.754], [2.099, 2.198, 21.747], [3.348, -0.19, 19.292], [1.709, 1.908, 18.484], [0.573, 0.261, 20.176], [5.144, 9.27, 19.43], [5.936, 3.94, 22.235], [4.322, 3.913, 12.376], [3.461, 1.916, 19.283], [5.142, 5.785, 18.05], [4.821, 2.19, 21.947], [2.095, 9.189, 21.745], [9.744, 3.939, 23.754], [5.93, 0.438, 22.229], [10.91, 7.667, 20.148], [1.558, 9.054, 19.234], [2.052, 3.941, 23.709], [3.19, 7.481, 19.304], [10.069, 5.691, 21.944], [6.683, 0.023, 16.281], [5.351, 1.504, 12.18], [0.912, 5.255, 14.856], [2.182, 3.505, 16.25], [7.108, 2.211, 17.612], [8.151, 4.961, 15.686], [5.679, 7.366, 20.132], [10.603, 8.663, 15.463], [6.064, 8.782, 15.393], [7.234, 9.192, 18.841], [3.426, 7.605, 16.991], [5.644, 7.129, 13.518], [8.421, 0.328, 17.462], [3.502, 5.83, 15.868], [4.625, 5.326, 14.059], [3.293, 4.14, 19.04]]}, "run_times": ["melt and quench of 2 cells with the learned potential PET-MAD, 64 runs (160 atoms): 1,968 to 5,215 s each on 4 vCPUs (AMD EPYC, Intel Xeon).", "r²SCAN relaxation, 125 runs (160 atoms): 128 to 1,288 s each on 16 vCPUs (AMD EPYC, Intel Xeon).", "HSE06 single point, 4 runs (160 atoms): 514 to 918 s each on 16 vCPUs (AMD EPYC, Intel Xeon)."]}